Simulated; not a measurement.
{"formula": "Ca2Pd4Sb3", "space_group": "Cmce", "property": "orbital make-up of the electronic states", "method": {"name": "r²SCAN, with Löwdin's projections of the states", "program": "our DFT code", "known_error": "In our tests on 61 crystals, our DFT code and VASP agreed within 0.05 eV on a centre and 1 point on a share nine times in ten, but another choice of orbitals often changes a share by 10 to 60% of itself, and typically moves a centre by 0.1 eV, or by 0.3 for an early metal's d and 0.7 for a metal's p."}, "notes": ["Our DFT code projects the states on free atoms' orbitals, made orthogonal by Löwdin's method, and our own script averages over energy, so counts and shares are approximate.", "A shell's centre is the mean energy of the middle 80% of its filled states, over all its element's atoms, and its marks are the means around their 10% and 90% points. Its count includes its share of the bonds, so a formally empty shell has one too.", "Energies are from the Fermi level, and states are counted down to −12 eV, or −17 for Sb 5s and Sb 5p. A shell may have gaps between its marks, so its centre is a mean and needn't be a level. Weight in a distant band can pull a mark far out, and the centre too.", "Densities of states are of both spins, and are converged to about 5%, except beside narrow peaks and in dips. Those at the Fermi level are averaged over about 0.1 eV, so beside a steep edge they take in its tail.", "The rest of the states lies in shells that aren't named, such as most elements' outer s, or in no orbital, as between the atoms. Most metals' empty p shells aren't projected on, so their neighbours' counts and shares take in part of that weight.", "The empty d shell of Ca is projected on for the shares, and not for the counts.", "The d shell of Ca is wide enough to take in part of the neighbours' states, so its weight at the Fermi level can be too high.", "These states are calculated without spin–orbit coupling, which would split Sb 5p."], "structure": {"cell": {"a": 6.245, "b": 16.228, "c": 7.447}, "sites": [["Ca", "8f", 0, 0.1003, 0.4066], ["Pd", "8e", 0.25, 0.4282, 0.25], ["Pd", "8f", 0, 0.1691, 0.0113], ["Sb", "4a", 0, 0, 0], ["Sb", "8e", 0.25, 0.2584, 0.25]], "relaxed_in": "r²SCAN", "starting_structure": "a calculated one from the Alexandria database"}, "values": {"filled_shells": {"Pd 4d": {"electrons_per_atom": 9.5, "centre_eV": -3.3, "lower_mark_eV": -4.9, "upper_mark_eV": -1.9}, "Sb 5s": {"electrons_per_atom": 1.7, "centre_eV": -9.84, "lower_mark_eV": -11.5, "upper_mark_eV": -3.2}, "Sb 5p": {"electrons_per_atom": 3.7, "centre_eV": -3.65, "lower_mark_eV": -5.9, "upper_mark_eV": -0.7}}, "states_at_the_fermi_level_per_eV_per_atom": 0.32, "mean_states_per_eV_per_atom_in_ranges_from_the_fermi_level": {"−1.5 to 0 eV": 0.48, "−0.3 to 0 eV": 0.32, "0 to 0.3 eV": 0.3, "0 to 1.5 eV": 0.35}, "shares_at_the_fermi_level_percent": {"Sb 5p": 39, "Pd 4d": 28, "Ca 3d": 13, "Sb 5s": 5, "the rest": 16}, "states_at_the_fermi_level_per_eV_per_atom_of_its_element": {"Ca 3d": 0.19, "Pd 4d": 0.2, "Sb 5s": 0.043, "Sb 5p": 0.37}}, "ground_state": {"method": "r²SCAN", "program": "our DFT code", "energy_above_hull_meV_per_atom": 67, "magnetic_order": "none"}, "notes_on_the_results": {"notes": ["Within 1.5 eV of the Fermi level the density of states, per eV and atom and averaged over about 0.1 eV, is highest (0.61) at −1.30 eV. Within 1.5 eV of the Fermi level it is lowest (0.26) at +0.25 eV."]}, "run_times": {"this_property": ["Our DFT code, r²SCAN single point with density of states, 2 runs (18 atoms, 180 k-points, 1,089-point k-mesh for the density of states): 1.7 to 2.5 min each on 16 vCPUs (Intel Xeon).", "Of these, the runs added for the analysis of the shells (methods run: r²SCAN) used 27 vCPU-minutes.", "Of these, the runs added for the analysis of the Fermi level (methods run: r²SCAN) used 41 vCPU-minutes.", "A calculation may also rest on runs that weren't added for it."]}}